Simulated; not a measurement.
{"formula": "SrCaAuSb", "space_group": "F-43m", "property": "piezoelectric response", "method": {"name": "r²SCAN+rVV10, from the Berry phases and stresses of strained cells, the Born charges and the vibrations at Γ, at 0 K, with the response to a field in r²SCAN", "program": "dft", "known_error": "In our tests of r²SCAN on three crystals like wurtzite, d₃₃ was 2 to 20% from the measured one, and a soft crystal's coefficients, or those whose electrons' and atoms' parts largely cancel, can be much further off."}, "notes": ["The coefficients are the independent ones of one domain, in Voigt's notation, with x along a and y in the plane of a and b. e is for a held strain, and d for a free crystal. Both change sign in the inverted crystal.", "The values leave out spin–orbit coupling.", "The remaining notes are on the crystal's structure and ground state.", "Without spin–orbit coupling, a narrow gap in r²SCAN+rVV10 of a compound of Sb, Te, Hg or Tl can be too wide as well as too narrow.", "With spin–orbit coupling a gap in r²SCAN+rVV10 is usually too narrow, so it needn't be nearer the real one than the gap without."], "caution": "Some of these results are doubtful; see the notes after them.", "structure": {"cell": {"a": 7.646}, "sites": [["Sr", "4a", 0, 0, 0], ["Ca", "4b", 0.5, 0.5, 0.5], ["Au", "4c", 0.25, 0.25, 0.25], ["Sb", "4d", 0.75, 0.75, 0.75]], "relaxed_in": "r²SCAN+rVV10", "starting_structure": "a calculated one from the Alexandria database"}, "values": {"largest_longitudinal_e_C_per_m2": 0.05, "largest_longitudinal_d_pC_per_N": 1.4, "largest_shear_d_pC_per_N": 2.4, "size_of_hydrostatic_d_pC_per_N": 0.0, "largest_longitudinal_g_mV_m_per_N": 4.4, "largest_thickness_coupling_k2_percent": 0.0, "largest_shear_thickness_coupling_k2_percent": 0.0, "largest_clamped_film_e31f_C_per_m2": 0.06, "largest_harvesting_figure_GPa": 0.01, "e_C_per_m2": {"e14": -0.04}, "d_pC_per_N": {"d14": -2.4}, "elastic_constants_GPa": {"C11": 98.2, "C12": 21.1, "C44": 18.1}}, "ground_state": {"method": "r²SCAN+rVV10", "program": "dft", "energy_above_hull_meV_per_atom": 47, "magnetic_order": "none"}, "notes_on_the_results": {"notes": ["The longitudinal e is largest in size along [111], at −0.05 C/m². Of that, +0.05 comes from the electrons with the atoms held, and −0.10 from the atoms' shifts, to which the vibration at 128 cm⁻¹ (48% Sr and 45% Sb, by kinetic energy) gives −0.38.", "A plate's most nearly longitudinal thickness vibration has a coupling k² of under 0.1%, however the plate is cut. A shear thickness vibration's k² is under 0.1% in any cut.", "In a film that its substrate holds in the plane, the transverse coefficient e₃₁,f, which is the charge on its faces for a stretch in the plane, is up to 0.06 C/m² in size, with the film's normal along (x, y, z) = (0.40, 0.40, 0.83). With that normal, e₃₁,f is +0.06 C/m² for a stretch along (x, y, z) = (0.71, −0.71, 0.00), against +0.02 for one across that. Of the +0.06, −0.07 comes from the electrons with the atoms held, and +0.13 from the atoms' shifts, to which the vibration at 128 cm⁻¹ (48% Sr and 45% Sb, by kinetic energy) gives +0.46. The harvesting figure e₃₁,f²/ε is under 0.1 GPa.", "In size, the largest longitudinal d is 1.4 pC/N, along [111]. The largest voltage coefficient g of a plate with electrodes on its faces, which is d over the free crystal's permittivity, both along its normal, is 4.4 mV m/N, along [111]. The largest shear coefficient of any cut is 2.4 pC/N in size, with the field along [001], and the shear in the plane normal to the field. The crystal isn't polar, so an equal pressure on all sides gives no polarisation.", "No total e here reaches 0.1 C/m², and two programs' values can differ by 0.02 C/m², so e and the figures that follow from it are rough.", "A run warned that its k-mesh is coarse for the Berry phase, since the states at two neighbouring points overlap by only 0.79. So e and the figures that follow from it may be off, by an amount that we haven't tested."]}, "run_times": {"this_property": ["r²SCAN+rVV10 finite-difference Γ-point phonons with their ground state (4 atoms, 6×6×6 k-mesh): 28 s on 4 vCPUs (AMD EPYC).", "r²SCAN DFPT permittivity and Born charges with their ground state (4 atoms, 6×6×6 k-mesh, 10×10×10 k-mesh for the density and further k-points of its own for the field's response): 99 s on 4 vCPUs (AMD EPYC).", "r²SCAN+rVV10 single point with Berry-phase polarisation, 3 runs (4 atoms, 9×9×9 k-mesh): 6 to 12 s each on 4 vCPUs (AMD EPYC), summing to 30 s.", "Together these used 10 vCPU-minutes."]}}